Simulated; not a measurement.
{"material": "amorphous C₃₅N₃₁Si₂₇O₇ at 2.504 g/cm³", "family": "covalent amorphous films", "design": {"base": "C", "second": "N", "second_percent": 31, "third": "Si", "third_percent": 27, "fourth": "O", "fourth_percent": 7, "packing": 81}, "nominal_atomic_percent": {"C": 35.0, "N": 31.0, "O": 7.0, "Si": 27.0}, "method": "One cell of this glass, which learned potentials quenched from the melt and DFT then relaxed. One cell's values scatter about the glass's. Springs hindered gas molecules from forming while it was hot, and O from bonding to C or H. The density is an input. So fast a quench leaves far more dangling bonds than a real film has, and the composition may really crystallise or unmix. VASP then calculated the cells in r²SCAN+rVV10 at one k-point, without spin. A cell counts as relaxed if no force is over 0.15 eV/Å. A learned potential proposes how the ions follow a strain or a field, and directions in which it slides are pinned. That can leave one cell's modulus a fifth too high. The moduli are Voigt's averages, an upper bound. Neighbours are counted within 0.4 Å of the sum of their covalent radii but not across four-membered rings, and their means are over the atoms other than hydrogen. The mean bond length averages each kind of bond's median, and leaves out bonds to hydrogen. The formation energy is from the elements' crystals and molecules, whose runs had their own cutoff and k-meshes, with no correction. The electrons' responses are plain r²SCAN's. The spectrum is of independent electrons on a finer mesh, with the empty bands raised by HSE06's shift. The index is at 633 nm, from ε∞ in a finite field, with that spectrum's dispersion. A defect's absorption can pull a cell's index below √ε∞.", "check_against_measurements": {"summary": "Against measurements on deposited films, at their measured densities, this method's mean error, and its root-mean-square error in a change, were: Young's modulus 15% high and 31% (9 cases, and 4 with no value); index 31% high and 76% (10 cases, and 7 with no value); dielectric constant κ 4% low and 23% (13 cases, and 1 with no value). Over amorphous materials of all sorts, they were 1% high and 2% for 50 bond lengths, and 1% high and 13% for 53 coordination numbers. The index did no better than predicting no change. No formation energy or thermal conductivity was compared.", "properties": {"Young's modulus": {"bar": "missed, with an error in a change of 31%, against a bar of 22% and 143% for predicting no change", "least_change_taken_as_resolved": "37%"}, "dielectric constant κ": {"bar": "missed, with an error in a change of 23%, against a bar of 15% and 40% for predicting no change", "least_change_taken_as_resolved": "27%"}, "mean bond length": {"bar": "missed, with an error in a change of 2.7% among films, against a bar of 2% and 22% for predicting no change", "least_change_taken_as_resolved": "4%"}, "mean coordination number": {"bar": "missed, with an error in a change of 13% (15% among films), against a bar of 10% and 69% for predicting no change", "least_change_taken_as_resolved": "17%"}}, "failed": {"refractive index": "an error in a change of 76%, against a bar of 3.5% and 18% for predicting no change"}}, "atoms_in_the_cell": {"C": 36, "N": 32, "O": 7, "Si": 28}, "density_g_per_cm3": 2.504, "youngs_modulus_gpa": 160.435, "mean_coordination": 3.107, "mean_bond_length_angstrom": 1.644, "formation_energy_ev_per_atom": -0.496, "pressure_gpa": 0.644, "bulk_modulus_gpa": 113.37, "shear_modulus_gpa": 63.456, "failures": [], "structure_from_the_learned_potential": {"cubic_cell_side_angstrom": 10.566, "positions_angstrom": {"C": [[2.337, 1.547, 9.214], [4.58, 4.021, 7.628], [4.652, 5.841, 6.019], [5.972, 8.205, 2.82], [5.59, 7.074, 3.606], [2.77, 2.84, 9.086], [0.018, 0.65, 6.453], [2.077, 3.979, 9.537], [3.825, 8.616, 3.697], [1.223, 9.155, 6.212], [6.111, 5.772, 3.997], [2.244, 8.542, 5.487], [3.979, 6.907, 5.446], [7.098, 3.335, 5.038], [0.538, 10.335, 4.217], [7.171, 3.584, 3.679], [2.536, 8.947, 4.156], [4.399, 7.463, 4.245], [5.624, 5.214, 5.234], [1.381, 9.54, 3.495], [8.277, 2.666, 5.657], [5.378, 3.28, 6.76], [3.597, 6.294, 8.18], [2.28, 8.501, 8.19], [2.987, 7.393, 7.566], [10.404, 7.976, 7.948], [4.868, 9.231, 2.799], [1.035, 3.032, 2.212], [6.85, 4.874, 3.207], [4.088, 3.383, 8.85], [6.064, 3.97, 5.73], [1.024, 1.285, 9.623], [3.012, 7.575, 6.164], [4.295, 5.396, 7.315], [0.606, 10.29, 5.659], [0.949, 8.607, 7.54]], "N": [[8.372, 10.176, 4.512], [5.853, 0.796, 5.094], [3.794, 3.646, 3.732], [8.152, 3.45, 1.116], [0.765, 8.081, 0.358], [7.545, 0.896, 7.343], [1.901, 5.039, 10.038], [2.301, 9.841, 1.107], [8.768, 8.335, 10.298], [2.816, 9.297, 9.119], [3.18, 1.753, 5.909], [4.549, 0.33, 0.141], [6.709, 1.86, 9.876], [8.719, 3.412, 8.713], [4.849, 3.034, 1.043], [9.638, 4.896, 3.027], [4.849, 0.607, 7.942], [7.298, 8.521, 2.619], [3.959, 1.074, 2.726], [1.187, 3.422, 4.717], [9.663, 9.835, 1.853], [9.593, 7.634, 3.026], [9.315, 1.865, 3.044], [10.168, 1.504, 7.145], [9.443, 3.36, 5.205], [10.491, 1.05, 9.927], [6.504, 4.631, 9.932], [2.078, 2.846, 1.739], [3.549, 7.335, 0.431], [8.605, 7.299, 5.236], [6.582, 1.15, 2.157], [8.029, 6.379, 1.094]], "O": [[9.939, 5.839, 9.635], [7.74, 8.308, 7.648], [8.651, 5.834, 7.425], [6.704, 9.887, 9.444], [0.193, 5.829, 5.26], [6.359, 7.338, 9.627], [0.298, 4.397, 7.44]], "Si": [[10.26, 3.267, 3.598], [6.444, 0.674, 8.615], [10.195, 7.522, 9.77], [7.632, 3.285, 10.059], [7.458, 8.52, 9.238], [3.479, 6.001, 10.06], [8.682, 8.185, 1.549], [8.242, 4.963, 2.011], [6.945, 6.133, 10.46], [3.676, 0.262, 9.177], [5.453, 0.49, 3.405], [7.804, 2.362, 2.432], [7.544, 0.77, 5.54], [5.679, 1.539, 0.666], [2.436, 8.471, 0.088], [9.568, 0.218, 3.299], [2.804, 2.908, 4.819], [4.743, 1.514, 6.404], [8.879, 7.387, 6.923], [0.187, 4.264, 5.815], [8.385, 8.482, 4.025], [4.854, 4.167, 10.316], [8.592, 2.261, 7.421], [9.695, 6.296, 4.094], [3.809, 2.763, 2.373], [9.591, 4.889, 8.361], [0.749, 9.299, 1.725], [3.817, 10.338, 1.604]]}}, "structure_relaxed_by_dft": {"cubic_cell_side_angstrom": 10.566, "positions_angstrom": {"C": [[2.338, 1.555, 9.242], [4.567, 4.003, 7.625], [4.612, 5.837, 6.028], [5.969, 8.218, 2.845], [5.581, 7.114, 3.647], [2.738, 2.845, 9.089], [0.079, 0.724, 6.438], [1.859, 3.942, 9.591], [3.836, 8.661, 3.724], [1.203, 9.218, 6.162], [6.08, 5.784, 4.007], [2.184, 8.536, 5.466], [3.92, 6.911, 5.47], [7.105, 3.367, 5.044], [0.554, 10.38, 4.166], [7.143, 3.609, 3.686], [2.522, 8.959, 4.135], [4.382, 7.501, 4.283], [5.594, 5.223, 5.248], [1.392, 9.558, 3.464], [8.265, 2.65, 5.646], [5.401, 3.279, 6.785], [3.562, 6.249, 8.2], [2.29, 8.499, 8.191], [2.903, 7.335, 7.604], [10.442, 8.043, 7.927], [4.881, 9.252, 2.817], [1.005, 3.053, 2.174], [6.771, 4.885, 3.195], [4.041, 3.333, 8.825], [6.073, 3.99, 5.742], [1.019, 1.272, 9.656], [2.907, 7.533, 6.171], [4.259, 5.369, 7.326], [0.61, 10.35, 5.605], [0.97, 8.717, 7.504]], "N": [[8.38, 10.175, 4.484], [5.867, 0.782, 5.115], [3.786, 3.641, 3.737], [8.117, 3.451, 1.111], [0.82, 8.05, 0.344], [7.585, 0.864, 7.365], [1.942, 4.987, 10.188], [2.339, 9.804, 1.097], [8.81, 8.314, 10.275], [2.848, 9.272, 9.119], [3.191, 1.748, 5.91], [4.558, 0.322, 0.141], [6.709, 1.852, 9.878], [8.717, 3.428, 8.712], [4.826, 3.008, 1.04], [9.608, 4.905, 3.024], [4.873, 0.559, 7.933], [7.304, 8.507, 2.601], [3.959, 1.069, 2.735], [1.184, 3.418, 4.703], [9.682, 9.834, 1.818], [9.6, 7.628, 2.985], [9.323, 1.875, 3.02], [10.231, 1.575, 7.139], [9.442, 3.354, 5.204], [10.481, 1.016, 9.933], [6.455, 4.613, 9.93], [2.068, 2.82, 1.753], [3.617, 7.265, 0.468], [8.649, 7.313, 5.224], [6.582, 1.148, 2.176], [8.001, 6.366, 1.063]], "O": [[10.016, 5.842, 9.616], [7.765, 8.344, 7.632], [8.693, 5.867, 7.433], [6.736, 9.879, 9.481], [0.215, 5.837, 5.234], [6.381, 7.336, 9.577], [0.31, 4.414, 7.418]], "Si": [[10.24, 3.285, 3.595], [6.465, 0.652, 8.625], [10.24, 7.514, 9.747], [7.615, 3.289, 10.05], [7.489, 8.517, 9.226], [3.477, 5.938, 10.091], [8.666, 8.156, 1.52], [8.189, 4.965, 2.022], [6.882, 6.124, 10.457], [3.693, 0.273, 9.177], [5.454, 0.489, 3.432], [7.797, 2.371, 2.438], [7.57, 0.761, 5.548], [5.692, 1.527, 0.676], [2.512, 8.409, 0.119], [9.567, 0.226, 3.26], [2.794, 2.906, 4.826], [4.765, 1.511, 6.413], [8.901, 7.415, 6.912], [0.181, 4.269, 5.799], [8.387, 8.487, 4.007], [4.826, 4.086, 10.282], [8.597, 2.261, 7.416], [9.715, 6.311, 4.073], [3.795, 2.756, 2.38], [9.615, 4.89, 8.358], [0.758, 9.296, 1.673], [3.84, 10.335, 1.609]]}}, "run_times": ["melt and quenches on learned NEPs in LAMMPS, and an anneal on PET-MAD-S 1.6, 6 runs (97 to 103 atoms): 3,163 to 6,055 s each on 4 vCPUs (AMD EPYC, Intel Xeon).", "r²SCAN+rVV10 relaxation in VASP, 5 runs (97 to 103 atoms): 428 to 980 s each on 16 vCPUs (AMD EPYC).", "r²SCAN response to a field in VASP, with no result, 2 runs: 51 to 77 s each on 16 vCPUs (AMD EPYC).", "r²SCAN+rVV10 elastic constants in VASP, 5 runs (97 to 103 atoms): 735 to 1,032 s each on 16 vCPUs (AMD EPYC, Intel Xeon).", "HSE06 levels in VASP, 3 runs (97 to 103 atoms): 98 to 546 s each on 16 vCPUs (AMD EPYC).", "r²SCAN optical spectrum in VASP, 3 runs (97 to 103 atoms): 411 to 654 s each on 16 vCPUs (AMD EPYC, Intel Xeon).", "r²SCAN response to a field in VASP (103 atoms): 2,640 s on 16 vCPUs (AMD EPYC).", "r²SCAN response to a field in VASP (again, by damped steps, as the Born charges had missed their sum rule) (103 atoms): 5,207 s on 16 vCPUs (Intel Xeon).", "r²SCAN+rVV10 force constants in VASP (103 atoms): 684 s on 16 vCPUs (AMD EPYC)."]}